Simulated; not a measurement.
{"formula": "Ag2GaAlTe4", "space_group": "I-4", "property": "Seebeck coefficient against doping and temperature", "of": {"carriers": "electrons"}, "method": {"name": "Boltzmann equation at a constant relaxation time, on r²SCAN's bands with spin–orbit coupling and without rVV10", "program": "The DFT code and BoltzTraP2 26.3.1"}, "notes": ["BoltzTraP2 interpolated the bands from 251 k-points that symmetry leaves distinct, and misses further points near the edges by about 1 meV.", "Each mass is that of one parabolic band with as many electrons and the same conductivity or Seebeck coefficient.", "The values without an axis are for grains of all orientations side by side.", "While one sign of carrier conducts, the coefficient depends on how the relaxation time changes with energy, and not on its length. The second set of values has scattering in proportion to the density of states, which in doped crystals missed measurements by more, nearly always falling short, and sometimes had the wrong sign.", "Doping only moves the Fermi level in the static crystal's bands, which is crude at 10²¹ per cm³. Phonon drag and polarons are left out, and whether the crystal can be so doped or so heated isn't calculated.", "The remaining notes are on the crystal's structure and ground state.", "r²SCAN+rVV10 puts Cu's and Ag's filled d levels too high, so such a compound's gap is typically 0.6 to 1.1 eV too narrow, and can close.", "With spin–orbit coupling a gap in r²SCAN+rVV10 is usually too narrow, so it needn't be nearer the real one than the gap without."], "caution": "Some of these results are doubtful; see the notes after them.", "structure": {"cell": {"a": 6.339, "c": 12.021}, "sites": [["Ag", "2a", 0, 0, 0], ["Ag", "2c", 0, 0.5, 0.25], ["Ga", "2b", 0, 0, 0.5], ["Al", "2d", 0, 0.5, 0.75], ["Te", "8g", 0.2305, 0.25, 0.6254]], "relaxed_in": "r²SCAN+rVV10", "starting_structure": "a calculated one from the Open Quantum Materials Database"}, "values": {"net_doping_per_cm3": [1e+18, 1e+19, 1e+20, 1e+21], "seebeck_coefficient_microvolt_per_K": {"300 K": [-230, -100, -66, null], "600 K": [-378, -217, -124, -57], "900 K": [-500, -317, -178, -76]}, "seebeck_coefficient_with_scattering_by_density_of_states_microvolt_per_K": {"300 K": [-170, -22, 2, null], "600 K": [-265, -87, 15, 48], "900 K": [-352, -163, -16, 47]}, "seebeck_coefficient_by_axis_microvolt_per_K": {"a": {"300 K": [-231, -101, -68, null], "600 K": [-382, -221, -130, -64], "900 K": [-508, -325, -186, -84]}, "c": {"300 K": [-229, -97, -61, null], "600 K": [-372, -208, -111, -33], "900 K": [-484, -300, -158, -50]}}, "conductivity_over_relaxation_time_1e18_per_ohm_m_s": {"300 K": [0.21, 1.7, 9.8, null], "600 K": [0.15, 1.3, 8.6, 37], "900 K": [0.1, 0.93, 6.9, 32]}, "conductivity_over_relaxation_time_by_axis_1e18_per_ohm_m_s": {"a": {"300 K": [0.21, 1.7, 10, null], "600 K": [0.15, 1.3, 8.9, 43], "900 K": [0.1, 0.96, 7.3, 37]}, "c": {"300 K": [0.22, 1.8, 9.4, null], "600 K": [0.15, 1.3, 8.0, 26], "900 K": [0.095, 0.88, 6.1, 23]}}, "undoped_seebeck_coefficient_microvolt_per_K": {"600 K": -490, "900 K": -269}, "undoped_seebeck_coefficient_with_scattering_by_density_of_states_microvolt_per_K": {"600 K": -843, "900 K": -550}, "undoped_seebeck_coefficient_by_axis_microvolt_per_K": {"a": {"600 K": -519, "900 K": -292}, "c": {"600 K": -438, "900 K": -222}}, "undoped_conductivity_over_relaxation_time_1e18_per_ohm_m_s": {"600 K": 9.4e-05, "900 K": 0.0057}, "undoped_conductivity_over_relaxation_time_by_axis_1e18_per_ohm_m_s": {"a": {"600 K": 9.2e-05, "900 K": 0.0057}, "c": {"600 K": 9.8e-05, "900 K": 0.0057}}, "undoped_carriers_of_each_sign_per_cm3": {"600 K": 450000000000000.0, "900 K": 4e+16}, "fermi_level_above_the_conduction_band_bottom_eV": {"300 K": [0.01, 0.11, 0.27, null], "600 K": [-0.08, 0.06, 0.24, 0.48], "900 K": [-0.21, -0.03, 0.18, 0.45]}, "conductivity_mass_in_electron_masses": {"300 K": [0.13, 0.16, 0.29, null], "600 K": [0.18, 0.21, 0.33, 0.76], "900 K": [0.28, 0.3, 0.41, 0.87]}, "seebeck_mass_in_electron_masses": {"300 K": [0.12, 0.17, 0.49, null], "600 K": [0.2, 0.26, 0.51, 0.96], "900 K": [0.35, 0.39, 0.57, 0.88]}, "highest_power_factor_over_relaxation_time_1e10_W_per_m_K2_s": {"300 K": 4.3, "600 K": 14, "900 K": 25}, "doping_at_that_power_factor_per_cm3": {"300 K": 9e+19, "600 K": 2e+20, "900 K": 3e+20}, "seebeck_coefficient_at_that_power_factor_microvolt_per_K": {"300 K": -69, "600 K": -97, "900 K": -127}, "with_a_coefficient_of_at_least_100_microvolt_per_K": {"highest_power_factor_over_relaxation_time_1e10_W_per_m_K2_s": {"300 K": 1.7, "600 K": 14}, "doping_at_that_power_factor_per_cm3": {"300 K": 1e+19, "600 K": 2e+20}, "seebeck_coefficient_at_that_power_factor_microvolt_per_K": {"300 K": -100, "600 K": -101}}, "gap_of_these_bands_eV": 1.05}, "ground_state": {"method": "r²SCAN+rVV10", "program": "dft", "energy_above_hull_meV_per_atom": 1, "magnetic_order": "none"}, "notes_on_the_results": {"notes": ["The bands have a gap of 1.05 eV, against a gap of 1.22 eV without spin–orbit coupling.", "Within 0.3 eV of their bottom, the conduction bands have minima at Γ (one valley) and at the zone-boundary point k = (0.5, 0.5, 0) (2 valleys, 0.17 eV higher). Here k is in the reciprocal axes of the conventional cell. Valleys with a barrier of under 15 meV between them count as one.", "The undoped values hang on the gap, and the coefficient above all on the assumption that electrons and holes have the same relaxation time. At 600 and 900 K they hold only for a perfect crystal, since a real one's defects can outnumber so few carriers. At 600 K the coefficient can be tens of μV/K off, since the sums count no state over 18 kT from the Fermi level. At 300 K the gap is too wide for the sums to give them.", "A null Seebeck coefficient at one doping is where the Fermi level would lie over 0.5 eV beyond the gap, which wasn't calculated.", "The highest power factor is sought among the dopings of 10¹⁷ to 10²¹ per cm³ that give the coefficient the carriers' own sign, and leave the Fermi level within 0.5 eV of the gap. At 300 and 600 K its coefficient is under 100 μV/K in size, so the carriers' own conduction of heat would leave a poor thermoelectric."], "on_the_method": {"known_error": "In our only tests with gaps over 1 eV in r²SCAN, on three oxides and TiCoSb, whose gaps reach 2.2 eV, it fell short of all 14 measured coefficients, typically by a third."}}, "run_times": {"this_property": ["r²SCAN single point, 2 runs (8 atoms): 11 s (36 k-points) and 14 s (144 k-points) on 4 vCPUs.", "r²SCAN single point with band energies, 2 runs (8 atoms, 36 k-points): 11 s (bands at 18 k-points) and 19 s (bands at 62 k-points) on 4 vCPUs (AMD EPYC).", "r²SCAN+SOC single point with band energies, 4 runs (8 atoms, 36 k-points): from 15 s (bands at 24 k-points) to 49 s (bands at 113 k-points) on 16 vCPUs (AMD EPYC), summing to 2.2 min.", "BoltzTraP2, band interpolation and Boltzmann transport (8 atoms, 12 bands, 251 irreducible k-points): 12 s on 4 vCPUs (AMD EPYC).", "BoltzTraP2, band interpolation and search for valleys (8 atoms, 12 bands, 251 irreducible k-points): 10 s on 4 vCPUs (AMD EPYC).", "Together these used 41 vCPU-minutes."]}}